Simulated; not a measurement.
{"formula": "RbSr3Br7", "space_group": "C2/m", "property": "Bader charges", "method": {"name": "r²SCAN+rVV10, with Bader's analysis of the density", "program": "our DFT code", "known_error": "In our tests on over 100 crystals, our DFT code's and VASP's mean charges of an element differed by 0.01 e in the median, and by about 0.3 e at most, in perchlorates, where our DFT code's match a calculation with all the electrons."}, "notes": ["A Bader charge is not an oxidation state: in a salt it's usually smaller, and in an alloy it also counts how the atoms share the space.", "Our own script averages the atoms' charges, and gives any maximum of the density on a bond between two like atoms of a non-metal or metalloid to those atoms.", "The remaining notes are on the crystal's structure and ground state.", "The gap of a halide in r²SCAN+rVV10 is typically 25 to 35% too narrow, by our tests."], "structure": {"cell": {"a": 9.608, "b": 11.177, "c": 7.527, "beta": 108.59}, "sites": [["Rb", "2a", 0, 0, 0], ["Sr", "2b", 0, 0.5, 0], ["Sr", "4h", 0, 0.271, 0.5], ["Br", "2c", 0, 0, 0.5], ["Br", "4i", 0.3476, 0, 0.2871], ["Br", "8j", 0.1756, 0.2924, 0.2244]], "relaxed_in": "r²SCAN+rVV10", "starting_structure": "a calculated one from the Alexandria database"}, "values": {"mean_charges_e": {"Rb": 0.87, "Sr": 1.59, "Br": -0.81}, "mean_basin_volumes_Å3": {"Rb": 31.6, "Sr": 19.5, "Br": 41.8}}, "ground_state": {"method": "r²SCAN+rVV10", "program": "our DFT code", "energy_above_hull_meV_per_atom": 58, "magnetic_order": "none"}, "run_times": {"this_property": ["Our DFT code, r²SCAN+rVV10 single point with Bader charges (11 atoms, 96 k-points): 9 s on 16 vCPUs (Intel Xeon)."]}}